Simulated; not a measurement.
{"formula": "SrAu6In4", "space_group": "P-6", "property": "surface energy and work function", "of": {"face": "(1 0 -1 0)", "terminations": ["Au, with Au at 0.15 Å and In at 0.71 Å beneath it as cut", "Au, with In at 0.46 Å, In at 0.94 Å, Au at 1.43 Å, Au at 2.34 Å and Sr at 3.22 Å beneath it as cut"]}, "method": {"name": "r²SCAN on a slab", "program": "dft", "known_error": "In our r²SCAN tests, work functions were 0.2 eV too low on average and up to 0.7 (37 faces of 16 crystals), and five elements' mean surface energies within 21% of measurement; compounds' are untested."}, "notes": ["The surface stress is rough: in our test on one face of a metal, it went from 0.8 to 1.9 N/m with the mesh and the thickness.", "The cut breaks 25.3 Au–In (2.92 to 3.08 Å), 5.6 Au–Au (2.95 Å) and 5.6 In–In (3.32 Å) bonds per nm², for the two new faces together.", "The slab's two sides differ, so its energy and stress are their means, and any pair of numbers is in the order of the terminations.", "The slab is bare and stoichiometric. A learned potential (PET-OMat) chose its cut and starting positions, from which r²SCAN relaxed it, with its middle held. A reconstruction may have been missed, and no other thickness was tried.", "The values leave out spin–orbit coupling."], "values": {"mean_surface_energy_J_per_m2": 0.65, "work_function_eV": [4.25, 4.19], "mean_tensile_surface_stress_averaged_over_directions_N_per_m": 0.2, "outer_atoms_move_out_from_slab_middle_A": [{"Au": -0.37}, {"Au": -0.24}]}, "structure": {"cell": {"a": 7.885, "c": 4.509}, "sites": [["Sr", "1a", 0, 0, 0], ["Au", "3j", 0.4711, 0.1013, 0], ["Au", "3k", 0.1292, 0.3914, 0.5], ["In", "1c", "1/3", "2/3", 0], ["In", "3k", 0.404, 0.2871, 0.5]], "relaxed_in": "r²SCAN", "starting_structure": "a calculated one from the Alexandria database", "slab": {"atoms": 22, "thickness_A": 13.7, "surface_cell": {"a": 4.51, "b": 7.89, "gamma": 90.0}}}, "ground_state": {"method": "r²SCAN", "program": "dft", "energy_above_hull_meV_per_atom": 34, "magnetic_order": "none"}, "notes_on_the_results": {"notes": ["Another cut of this face gives 0.73 J/m², as the mean of its two sides."]}, "run_times": {"this_property": ["The learned potential PET-OMat, first guess at the structure, which DFT may not use (11 atoms): 11 s on 4 vCPUs (AMD EPYC).", "The learned potential PET-OMat, screening and relaxations of candidate slabs, 3 runs (at most 112 atoms): from 77 s (1 face) to 3.8 min (14 faces) on 16 vCPUs, summing to 6.7 min.", "r²SCAN relaxation in a fixed cell, 5 runs (cell with vacuum): from 74 s (33 atoms, 25 k-points, 5 steps) to 8.9 min (66 atoms, 16 k-points, 6 steps) on 16 vCPUs (Intel Xeon), summing to 17 min.", "r²SCAN single point, 10 runs: from 24 s (11 atoms, 735 k-points) to 6.8 min (66 atoms, 24 k-points, cell with vacuum) on 16 vCPUs (Intel Xeon), summing to 21 min.", "Together these used 12 vCPU-hours.", "These runs were for 5 cuts of its faces together."]}}